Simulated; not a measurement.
{"formula": "TaS2I2", "space_group": "P-1", "property": "orbital make-up of the electronic states", "method": {"name": "r²SCAN+rVV10, with Löwdin's projections of the states", "program": "our DFT code", "known_error": "In our tests on 61 crystals, our DFT code and VASP agreed within 0.05 eV on a centre and 1 point on a share nine times in ten, but another choice of orbitals often changes a share by 10 to 60% of itself, and typically moves a centre by 0.1 eV, or by 0.3 for an early metal's d and 0.7 for a metal's p."}, "notes": ["Our DFT code projects the states on free atoms' orbitals, made orthogonal by Löwdin's method, and our own script averages over energy, so counts and shares are approximate.", "A shell's centre is the mean energy of the middle 80% of its filled states, over all its element's atoms, and its marks are the means around their 10% and 90% points. Its count includes its share of the bonds, so a formally empty shell has one too.", "Energies are from the valence-band top, and states are counted down to −17 eV. A shell may have gaps between its marks, so its centre is a mean and needn't be a level. Weight in a distant band can pull a mark far out, and the centre too.", "The shares of the highest filled and the lowest empty state are means over any states that are degenerate with them. Those within 0.3 eV can differ, since a flatter band nearby can outweigh that state.", "The rest of the states lies in shells that aren't named, such as most elements' outer s, or in no orbital, as between the atoms. Most metals' empty p shells aren't projected on, so their neighbours' counts and shares take in part of that weight.", "These states are calculated without spin–orbit coupling, which would split I 5p and Ta 5d.", "The remaining notes are on the crystal's structure and ground state.", "The gap in r²SCAN+rVV10 is typically 20 to 30% too narrow, by our tests."], "values": {"filled_shells": {"Ta 5d": {"electrons_per_atom": 3.9, "centre_eV": null, "lower_mark_eV": null, "upper_mark_eV": -0.3}, "S 3p": {"electrons_per_atom": 4.1, "centre_eV": null, "lower_mark_eV": null, "upper_mark_eV": -1.6}, "I 5p": {"electrons_per_atom": 5.2, "centre_eV": -2.57, "lower_mark_eV": -4.6, "upper_mark_eV": -1.1}}, "shares_within_0.3_eV_of_the_valence_band_top_percent": {"Ta 5d": 63, "I 5p": 22, "S 3p": 11, "the rest": 3}, "shares_within_0.3_eV_of_the_conduction_band_bottom_percent": {"S 3p": 47, "Ta 5d": 38, "I 5p": 5, "the rest": 10}, "shares_of_the_highest_filled_state_percent": {"Ta 5d": 61, "I 5p": 26, "S 3p": 10, "the rest": 3}, "shares_of_the_lowest_empty_state_percent": {"Ta 5d": 46, "S 3p": 32, "I 5p": 9, "the rest": 13}}, "structure": {"cell": {"a": 6.813, "b": 6.83, "c": 7.89, "alpha": 89.06, "beta": 64.36, "gamma": 62.89}, "sites": [["Ta", "2i", 0.1226, 0.1201, 0.4989], ["S", "2i", 0.1554, 0.9474, 0.2053], ["S", "2i", 0.181, 0.7745, 0.6252], ["I", "2i", 0.2692, 0.4191, 0.2619], ["I", "2i", 0.3308, 0.1852, 0.7393]], "relaxed_in": "r²SCAN+rVV10", "starting_structure": "a calculated one from the Alexandria database"}, "ground_state": {"method": "r²SCAN+rVV10", "program": "our DFT code", "energy_above_hull_meV_per_atom": 25, "magnetic_order": "none"}, "notes_on_the_results": {"notes": ["Part of Ta 5d lies far down, among the s bands, which pull its lower mark down to −9.5 eV, and can pull its centre too, which comes out at −3.12 eV, so neither is given as a value.", "Part of S 3p lies far down, among the s bands, which pull its lower mark down to −7.8 eV, and can pull its centre too, which comes out at −4.40 eV, so neither is given as a value."]}, "run_times": {"this_property": ["Our DFT code, r²SCAN+rVV10 single point with density of states (10 atoms, 100 k-points, 800-point k-mesh for the density of states): 60 s on 16 vCPUs (Intel Xeon)."]}}